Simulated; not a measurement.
{"series": "Ti(CH3)2Cp2* + H* → Ti(CH3)2(Cp)* + CpH* (CpH is cyclopentadiene, C5H6) (Cp is cyclopentadienyl, C5H5) on C54-TiSi₂(111)", "what_changes": "the layer that covers the face", "about": "These values are gathered from the members' own records, and the series may have further members that aren't given here. A pair of members is compared in the methods that have both. The methods disagree on it if two put it in opposite orders, each by more than any stated margin, and it's otherwise too close to tell if one is within that margin. Signs are counted likewise. A percentage is null where the mean size is within the margin. Agreement between methods doesn't show that they're right.", "quantities": [{"quantity": "the top above the reactants, in eV", "methods_and_checks": ["Plane-wave PAW DFT. rev-vdW-DF2 made the structures and vibrations, from starts that learned potentials proposed, and r²SCAN+rVV10, optB88-vdW and RPBE are single points on those structures. optB88-vdW is close kin to rev-vdW-DF2, so their agreement shows little. RPBE has no dispersion, so it binds large fragments too weakly, to the slab and to each other. A star marks what is adsorbed. Energies are electronic, with no zero-point energy unless they say so. PET-MAD ran with D3 dispersion. A covered cell keeps its whole layer, and no barrier to getting through that is counted. Against 15 barriers of small molecules on Ru, Rh, Ir and NiAl, derived from measurements (three are those of functionals that match molecular beams, one of them RPBE), the mean absolute error was 0.41 eV (46% of the mean size) in rev-vdW-DF2, 0.50 (55%) in r²SCAN+rVV10, 0.35 (39%) in optB88-vdW and 0.16 (18%) in RPBE. On average rev-vdW-DF2 put the 7 from the gas 0.56 eV (77%) too low, the 5 splittings on the surface 0.29 eV (31%) too low and the 3 recombinations 0.28 eV (22%) too high. In rev-vdW-DF2, 29 differences between them of over 0.2 eV (0.87 on average) were 58% off, and 86% had the right sign. So rev-vdW-DF2 missed our pass mark (0.2 eV and 25%, with differences under 50% off and 85% right in sign). RPBE met it. Trends between faces are barely tested. No measured case had a halogen, a precursor or a large ligand, or was on Mo or a silicide. That check is of clean faces. Among spectators only two values were checked, water's binding among O on Ru and CO's barrier to burning among O on Rh (with 0.44 of a layer, against the measured 0.5), and the mean absolute error was 0.18 eV (20% of the mean size) in rev-vdW-DF2, 0.33 (37%) in r²SCAN+rVV10, 0.18 (21%) in optB88-vdW and 0.27 (30%) in RPBE. These are too few for a pass."], "members": [{"member": "none", "note": "On the lowest proposed path DFT couldn't converge this step's saddle, so the barrier is only an estimate, which may be too high or too low.", "r²SCAN+rVV10": 2.16, "optB88-vdW": 2.07, "RPBE": 2.16}, {"member": "H*, 24 in the cell, or 13.2 a nm²", "note": "On the lowest proposed path DFT couldn't converge this step's saddle, so the barrier is only an estimate, which may be too high or too low. Its own record lists doubts. ", "rev-vdW-DF2": 1.66, "r²SCAN+rVV10": 1.69, "optB88-vdW": 1.68, "RPBE": 1.58}]}]}